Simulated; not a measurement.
{"subject": "a clean grain boundary", "material": "Al (fcc)", "boundary": "Σ41 (443)[1-10] symmetric tilt boundary", "method": "Plane-wave PAW DFT in our DFT code, at 0 K, without vibrations or spin–orbit coupling. The cell is a periodic bicrystal of 92 atoms, with two equivalent boundaries about 15 Å apart. r²SCAN relaxed its atoms (to 0.01 eV/Å, from a shaken start in place of the program's test for saddles) and its third vector, with the other two held at r²SCAN's bulk lattice. The boundary's energy is the bicrystal's excess over the perfect crystal, on the same k-points in the plane. The work of separation is the energy to part one boundary into two faces in the same repeat, so it has no plastic work and no larger reconstruction. The faces are as the cut leaves them, and may keep part of the boundary. r²SCAN relaxed the faces on a coarser mesh, and their energy is on the bicrystal's. The values in PBEsol and RPBE are single points on r²SCAN's structures, scaled evenly to each method's own bulk volume. The bicrystal's mesh has 120 k-points, a Gaussian smearing of 0.15 eV is extrapolated to none, and the smooth cutoff's middle is 450 eV in r²SCAN, 450 eV in PBEsol and 450 eV in RPBE. The search for lower electronic states was on for these energies.", "search": "Potentials only proposed the structures. 844 trials, many with annealing, varied the grains' slide and the boundary's number of atoms, in repeats of up to 2 coincidence cells. Most ran on the learned potential NEP89, and the learned potential PET-MAD ranked the best. The first two searches, which were independent, ended on the same energy. r²SCAN relaxed 4 candidates, and this is the lowest that ended soundly, or the simplest within 0.003 J/m² plus 0.7% of it. The cut is the weakest that the potential found among 71 flat and wavy ones.", "lab_check": "This sort missed its lab check, of clean boundaries in metals. The median of three of our higher-energy boundaries stood for a polycrystal. The energies were measured hot, and ours are at 0 K. Works of separation are unchecked.", "our_tests": "These are of samples from all our crystals. Of 62 boundaries searched again, about three times as long and from other seeds, 4 fell by 3 to 5% in energy and no other by over 1%. In 30, grains 1.7 times as thick changed the energy by 1.3% on average (at most 6.5%), and the excess volume by 0.03 Å (10% of its mean). Relaxing 13 again, with no symmetry and the program's own tolerances and test for saddles, left 12 within 0.5%, while one grain of the other transformed. On six, VASP's r²SCAN was within 3% of our DFT code's in the work of separation, and in the energy within 4%, or 0.003 J/m² for a twin of 0.02.", "geometry": {"relation": "The upper grain is the lower one turned by 180° about the boundary's normal.", "disorientation_deg": 55.9, "lower_grain's_directions": {"x": "[1-10]", "y": "[33-8]"}, "r²SCAN_lattice_constants_A": [3.995, 3.995, 3.995], "in_series": ["symmetric tilt about [1-10], at 124.1° (the tilt angle, which is 0° on (001))"]}, "boundary_energy_J_m2": {"r²SCAN": 0.496, "PBEsol": 0.422, "RPBE": 0.375}, "work_of_separation_J_m2": {"r²SCAN": 1.49, "PBEsol": 1.64, "RPBE": 1.22}, "agreement": "The methods agree on the sign of the boundary's energy, and span 24% of r²SCAN's value. The methods agree on the sign of the work of separation, and span 28% of r²SCAN's value.", "r²SCAN_plain_faces": {"about": "r²SCAN relaxed the perfect crystal's slab, 14 Å thick or more and in its smallest repeat, at the flat cut on this plane that the potential found weakest. Where the grains' planes differ, it's the mean of their two slabs. The work to those faces is the work of that cleaving less the boundary's energy.", "work_of_cleaving_the_perfect_crystal_J_m2": 1.98, "work_of_separation_to_those_faces_J_m2": 1.48}, "r²SCAN_form": {"about": "A bond joins atoms within 3.41 Å. An atom is disturbed if its nearest shells, of twelve or more atoms, lie, as a root mean square, over a tenth of the shortest bond from their places in either grain. A hole's radius is the distance from its middle to the nearest nucleus. Counts are for one boundary.", "excess_volume_A3_per_A2": 0.28, "repeat_in_coincidence_cells": 1, "repeat's_area_A2": 51.1, "the_boundary's_plane_is": "a glide plane", "disturbed_atoms_per_nm2": 27.4, "net_bonds_missing_per_nm2": 11.7, "bonds_cut_in_separation_per_nm2": 35.2, "shortest_distances_A": {"bicrystal": {"Al–Al": 2.64}, "bulk": {"Al–Al": 2.82}}, "roomiest_hole's_radius_A": {"bicrystal": 2.31, "bulk": 2.0}}, "r²SCAN_sites": {"about": "The 12 most disturbed of the boundary's unlike sites, and then the bulk's.", "columns": ["element", "height_over_the_boundary_A", "in_each_repeat", "bonds", "shortest_bond_A", "mean_bond_A", "voronoi_volume_A3"], "rows": [["Al", 1.82, 2, 11, 2.8, 2.9, 18.2], ["Al", 1.74, 2, 12, 2.8, 2.86, 16.4], ["Al", 1.65, 2, 12, 2.73, 2.82, 15.8], ["Al", 0.59, 2, 10, 2.64, 2.74, 16.2], ["Al", 1.28, 2, 10, 2.64, 2.81, 17.5], ["Al", 2.59, 2, 11, 2.7, 2.8, 16.3], ["Al", 0.66, 2, 12, 2.79, 2.89, 17.1], ["Al", 0.61, 2, 12, 2.8, 2.83, 16.0], ["Al", 4.68, 2, 12, 2.74, 2.83, 15.9], ["Al", 4.21, 2, 12, 2.78, 2.86, 16.5], ["Al", 3.04, 2, 12, 2.78, 2.85, 16.3], ["Al", 2.89, 2, 12, 2.69, 2.82, 15.9], ["Al", "bulk", null, 12, 2.82, 2.82, 15.9]]}, "r²SCAN_other_forms": [{"repeat_in_coincidence_cells": 1, "boundary_energy_J_m2": 0.505, "excess_volume_A3_per_A2": 0.31}, {"repeat_in_coincidence_cells": 2, "boundary_energy_J_m2": 0.558, "excess_volume_A3_per_A2": 0.33}], "r²SCAN_structure": {"about": "The relaxed bicrystal, in Cartesian Å. One boundary lies at z = 14.63, and the other at about 0.", "cell": [[2.825, 0.0, 0.0], [0.0, 18.087, 0.0], [0.0, 0.0, 29.261]], "atoms": ["Al 1.41 13.19 0.59", "Al 0.00 15.61 0.61", "Al 1.41 18.04 0.66", "Al 0.00 2.28 1.28", "Al 1.41 4.82 1.65", "Al 0.00 7.30 1.74", "Al 1.41 9.76 1.82", "Al 0.00 12.05 2.59", "Al 1.41 14.59 2.89", "Al 0.00 17.02 3.04", "Al 1.41 1.29 3.44", "Al 0.00 3.72 3.78", "Al 1.41 6.20 4.03", "Al 0.00 8.63 4.21", "Al 1.41 10.98 4.68", "Al 0.00 13.45 5.01", "Al 1.41 15.91 5.30", "Al 0.00 0.22 5.62", "Al 1.41 2.63 5.95", "Al 0.00 5.08 6.22", "Al 1.41 7.53 6.48", "Al 0.00 9.91 6.83", "Al 1.41 12.34 7.16", "Al 0.00 14.79 7.47", "Al 1.41 17.22 7.80", "Al 0.00 1.52 8.16", "Al 1.41 3.96 8.41", "Al 0.00 6.41 8.68", "Al 1.41 8.83 9.01", "Al 0.00 11.22 9.33", "Al 1.41 13.68 9.62", "Al 0.00 16.15 9.95", "Al 1.41 0.41 10.42", "Al 0.00 2.85 10.60", "Al 1.41 5.32 10.85", "Al 0.00 7.75 11.19", "Al 1.41 10.11 11.60", "Al 0.00 12.54 11.74", "Al 1.41 15.08 12.04", "Al 0.00 17.37 12.81", "Al 1.41 1.75 12.89", "Al 0.00 4.22 12.98", "Al 1.41 6.76 13.35", "Al 0.00 9.08 13.97", "Al 1.41 11.52 14.02", "Al 0.00 13.94 14.04", "Al 1.41 4.89 15.22", "Al 0.00 2.48 15.24", "Al 1.41 0.04 15.29", "Al 0.00 15.80 15.91", "Al 1.41 13.27 16.29", "Al 0.00 10.79 16.37", "Al 1.41 8.33 16.45", "Al 0.00 6.03 17.22", "Al 1.41 3.49 17.52", "Al 0.00 1.06 17.67", "Al 1.41 16.79 18.07", "Al 0.00 14.37 18.41", "Al 1.41 11.89 18.66", "Al 0.00 9.46 18.84", "Al 1.41 7.10 19.31", "Al 0.00 4.64 19.64", "Al 1.41 2.17 19.93", "Al 0.00 17.87 20.25", "Al 1.41 15.46 20.58", "Al 0.00 13.00 20.85", "Al 1.41 10.56 21.11", "Al 0.00 8.18 21.46", "Al 1.41 5.75 21.79", "Al 0.00 3.29 22.10", "Al 1.41 0.87 22.44", "Al 0.00 16.57 22.79", "Al 1.41 14.13 23.04", "Al 0.00 11.67 23.32", "Al 1.41 9.26 23.64", "Al 0.00 6.87 23.96", "Al 1.41 4.41 24.25", "Al 0.00 1.94 24.58", "Al 1.41 17.67 25.05", "Al 0.00 15.24 25.23", "Al 1.41 12.76 25.48", "Al 0.00 10.34 25.82", "Al 1.41 7.98 26.23", "Al 0.00 5.55 26.37", "Al 1.41 3.01 26.68", "Al 0.00 0.71 27.44", "Al 1.41 16.34 27.52", "Al 0.00 13.86 27.61", "Al 1.41 11.33 27.98", "Al 0.00 9.00 28.60", "Al 1.41 6.57 28.65", "Al 0.00 4.15 28.67"]}, "run_times": ["search for the boundary's low forms, on the learned potential NEP89 (in LAMMPS) and the learned potential PET-MAD, 2 runs: 327 to 473 s each on 16 vCPUs (AMD EPYC).", "r²SCAN relaxation of the bulk, in our DFT code (1 atoms): 8 s on 16 vCPUs (AMD EPYC).", "r²SCAN relaxation of one form of the boundary, with single points of it and of the perfect crystal, in our DFT code, 3 runs (90 to 92 atoms): 98 to 331 s each on 16 vCPUs (AMD EPYC).", "r²SCAN relaxation of one form of the boundary, with single points of it and of the perfect crystal, in our DFT code (186 atoms): 148 s on 32 vCPUs (AMD EPYC).", "r²SCAN single points of the bicrystal and the perfect crystal, in our DFT code, 2 runs (47 to 90 atoms): 272 to 673 s each on 16 vCPUs (AMD EPYC, Intel Xeon 6975P-C).", "search for the weakest cut, on the learned potential PET-MAD (92 atoms): 78 s on 16 vCPUs (Intel Xeon).", "r²SCAN relaxation and single point of the cleaved cell, in our DFT code (92 atoms): 356 s on 32 vCPUs (Intel Xeon).", "PBEsol relaxation of the bulk, in our DFT code (1 atoms): 8 s on 16 vCPUs (AMD EPYC).", "PBEsol single points of the bicrystal and the perfect crystal, in our DFT code (47 atoms): 287 s on 16 vCPUs (Intel Xeon).", "PBEsol single point of the cleaved cell, in our DFT code (92 atoms): 157 s on 32 vCPUs (Intel Xeon).", "RPBE relaxation of the bulk, in our DFT code (1 atoms): 9 s on 16 vCPUs (AMD EPYC).", "RPBE single points of the bicrystal and the perfect crystal, in our DFT code (47 atoms): 544 s on 16 vCPUs (Intel Xeon).", "RPBE single point of the cleaved cell, in our DFT code (92 atoms): 155 s on 32 vCPUs (AMD EPYC 9755).", "r²SCAN single points of the bicrystal and the perfect crystal, in our DFT code (186 atoms): 690 s on 32 vCPUs (AMD EPYC 9755).", "search for the perfect crystal's weakest flat cut, on the learned potential PET-MAD (45 atoms): 32 s on 8 vCPUs (AMD EPYC).", "r²SCAN relaxation and single point of the cleaved cell, in our DFT code (45 atoms): 82 s on 16 vCPUs (Intel Xeon)."]}